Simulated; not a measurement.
{"formula": "Cs3NaPt2(CN)8·3H2O", "space_group": "C2/c", "property": "surface energy and band edges", "of": {"face": "(1 0 -1)", "termination": "Pt, with C at 0.31 Å beneath it as cut"}, "method": {"name": "r²SCAN+rVV10 on a slab", "program": "dft"}, "notes": ["The slab is bare and stoichiometric. A learned potential (PET-OMat) chose its cut and starting positions, from which r²SCAN+rVV10 relaxed it, with its middle held.", "The values leave out spin–orbit coupling.", "The remaining notes are on the crystal's structure and ground state.", "In our tests on compounds of Rh, Ir, Pd, Pt or Au with oxygen or a halogen, the gap in r²SCAN+rVV10 was typically 30 to 50% narrower than HSE06's, which may itself be too wide.", "With spin–orbit coupling a gap in r²SCAN+rVV10 is usually too narrow, so it needn't be nearer the real one than the gap without."], "caution": "Some of these results are doubtful; see the notes after them.", "values": {"surface_energy_J_per_m2": null, "ionisation_energy_eV": null, "electron_affinity_eV": null}, "structure": {"cell": {"a": 17.391, "b": 6.99, "c": 18.188, "beta": 118.66}, "sites": [["Cs", "4e", 0, 0.6728, 0.25], ["Cs", "8f", 0.1118, 0.2657, 0.4826], ["Na", "4c", 0.25, 0.25, 0], ["Pt", "8f", 0.2348, 0.0181, 0.7427], ["C", "8f", 0.1096, 0.0297, 0.6574], ["C", "8f", 0.1414, 0.4786, 0.1696], ["C", "8f", 0.1973, 0.0171, 0.8295], ["C", "8f", 0.2264, 0.4858, 0.3431], ["O", "4e", 0, 0.2459, 0.25], ["O", "8f", 0.1157, 0.261, 0.9983], ["N", "8f", 0.0354, 0.0484, 0.6107], ["N", "8f", 0.069, 0.4729, 0.1164], ["N", "8f", 0.1734, 0.017, 0.8794], ["N", "8f", 0.2019, 0.4913, 0.3924], ["H", "8f", 0.0504, 0.1628, 0.2697], ["H", "8f", 0.0634, 0.191, 0.959], ["H", "8f", 0.103, 0.3016, 0.0423]], "relaxed_in": "r²SCAN+rVV10", "starting_structure": "a measured one from the Crystallography Open Database", "slab": {"atoms": 124, "thickness_A": 15.3, "surface_cell": {"a": 6.99, "b": 18.16, "gamma": 90.0}}}, "ground_state": {"method": "r²SCAN+rVV10", "program": "dft", "energy_above_hull_meV_per_atom": 98, "magnetic_order": "none"}, "notes_on_the_results": {"notes": ["More than 3.5 Å below the face, neighbouring atoms move 0.7 Å against each other as the slab relaxes, so it may no longer be a piece of this crystal. So its figures are unreliable, and none is given as a value.", "The cut breaks 6.3 Cs–N (3.40 to 3.53 Å), 6.3 Pt–C (1.97 to 1.98 Å) and 3.2 Cs–C (3.60 Å) bonds per nm², besides 3.2 Cs–C (3.65 Å) contacts and 3.2 H···N (2.09 Å) hydrogen bonds, for the two new faces together.", "The remaining notes are on the crystal's structure and ground state.", "Its volume ends 5% smaller than in the measured structure from which it began.", "The ground state's band edges weren't searched for again with spin–orbit coupling, so its gap with that may be too wide."], "on_the_method": {"known_error": "None applies, since it gives no value."}}, "run_times": {"this_property": ["The learned potential PET-OMat, first guess at the structure, which DFT may not use (62 atoms): 21 s on 4 vCPUs (AMD EPYC).", "The learned potential PET-OMat, screening and relaxations of candidate slabs, 6 runs: from 10 s (at most 128 atoms) to 29 min (at most 128 atoms, 10 faces) on 16 vCPUs, summing to 69 min.", "r²SCAN+rVV10 single point, 22 runs: from 13 s (62 atoms, 24 k-points) to 4.2 min (310 atoms, 4 k-points, cell with vacuum) on 16 vCPUs, summing to 39 min.", "r²SCAN+rVV10 relaxation in a fixed cell, 10 runs (cell with vacuum): from 49 s (124 atoms, 3 k-points, 9 steps) to 2.5 min (186 atoms, 2 k-points, 7 steps) on 16 vCPUs, summing to 15 min.", "r²SCAN+rVV10 single point with band energies, 5 runs: from 8 s (62 atoms, 15 k-points, bands at 1 k-point) to 12 min (310 atoms, 4 k-points, bands at 10 k-points, cell with vacuum) on 16 vCPUs, summing to 27 min.", "HSE06 single point with band energies (62 atoms, 9 k-points, bands at 1 k-point): 28 s on 32 vCPUs (Intel Xeon).", "HSE06 single point, 4 runs (cell with vacuum): from 2.1 min (124 atoms, 2 k-points) to 2.4 min (186 atoms, 1 k-point) on 16 vCPUs (AMD EPYC), summing to 9.1 min.", "Together these used 43 vCPU-hours.", "These runs were for 8 cuts of its faces together."]}}